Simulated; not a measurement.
{"formula": "RbCeCuBr6", "space_group": "P-1", "property": "magnetic ground state among collinear orders", "method": {"name": "r²SCAN+rVV10", "program": "dft", "known_error": "On compounds of Ce, Yb and the actinides in our tests, it told rightly whether a magnet has a net moment or is an antiferromagnet in 29 of 41, and gave moments to 30 of 43 that have no magnetic order. Its competing phases and elements may have used any of our builds. Put on one zero, their energies agreed within 0.13 meV per atom in nine of ten, but about one magnetic run in fifty ended in another state."}, "notes": ["The moments are spins alone, and a site's is that within a sphere whose radius is about 0.4 of its atom's shortest bond.", "A label such as Br3 counts that element's sites, in the structure's order.", "The polarisation is averaged over about 0.1 eV.", "r²SCAN leaves the 4f electron of trivalent Ce at the Fermi level, which can make an insulator a metal. A partly filled 4f shell has several states in r²SCAN, and a calculation can end in one that is up to 0.1 eV per atom above the lowest. r²SCAN binds monovalent Cu in halides too weakly against divalent Cu and the metal, by 0.3 to 0.5 eV for each Cu atom in our tests against measurement. So it makes the real CuCl, CuBr and CuI unstable, and halides with less Cu too stable.", "Without a U, r²SCAN+rVV10 can turn an insulating oxide or halide with moments into a metal.", "r²SCAN+rVV10 can give a metal moments that are too large, or that the real one lacks, and can choose the wrong order.", "The moment on Ce is the spin alone, without the orbital moment, which opposes the spin and is usually larger."], "caution": "Some of these results are doubtful; see the notes after them.", "values": {"magnetic_order": "ferrimagnetic", "kind_of_order_is_decided_in_this_method": false, "net_moment_μB_per_formula_unit": 0.0, "site_moments_μB": {"Ce": 0.73, "Cu": -0.4, "Br3": -0.05, "Br2": -0.06, "Br4": -0.05, "Br6": -0.07}, "spin_polarisation_at_fermi_level_percent": 100, "whole_band_gap_of_the_insulating_spin_eV": 2.28, "list_of_orders": [{"order": "spins opposed in 2/3 of the Cu–Cu pairs at 6.95 Å, 2/3 of the Ce–Cu pairs at 4.01 Å and half at 7.66 Å (0.5 μB on Ce)", "energy_meV_per_magnetic_atom": -2.1}, {"order": "the ground state's order (spins opposed in none of the Cu–Cu pairs at 6.95 Å, all of the Ce–Cu pairs at 4.01 Å and all at 7.66 Å)", "energy_meV_per_magnetic_atom": 0}, {"order": "spins opposed in none of the Cu–Cu pairs at 6.95 Å, all of the Ce–Cu pairs at 4.01 Å and half at 7.66 Å (0.4 μB on Ce and 0.2 μB on Cu)", "energy_meV_per_magnetic_atom": 0.0}]}, "structure": {"cell": {"a": 6.899, "b": 6.915, "c": 14.886, "alpha": 92.65, "beta": 93.85, "gamma": 114.51}, "sites": [["Rb", "1a", 0, 0, 0], ["Rb", "1b", 0, 0, 0.5], ["Ce", "2i", 0.3554, 0.6577, 0.2495], ["Cu", "2i", 0.2773, 0.6601, 0.7698], ["Br", "2i", 0.0041, 0.6041, 0.1256], ["Br", "2i", 0.0209, 0.3176, 0.3295], ["Br", "2i", 0.3226, 0.4256, 0.6471], ["Br", "2i", 0.3553, 0.0118, 0.8518], ["Br", "2i", 0.3918, 0.9796, 0.3755], ["Br", "2i", 0.4311, 0.3634, 0.1277]], "relaxed_in": "r²SCAN+rVV10", "starting_structure": "a calculated one from the Alexandria database"}, "ground_state": {"method": "r²SCAN+rVV10", "program": "dft", "energy_above_hull_meV_per_atom": 83}, "notes_on_the_results": {"notes": ["Another order lies about as low in the rougher runs, and the net moment is small, so the kind of order isn't decided.", "By their coarse meshes of k-points, the list's energies can be several meV off.", "The crystal's relaxation began in space group P-31c with 18 atoms in the primitive cell, and didn't keep that symmetry.", "Spins are opposed in all of the Ce–Cu pairs at 3.97 Å and in all at 4.00 Å.", "This is the lowest state found from 14 collinear starts. The list's distances and energies, per Ce or Cu atom, are from rougher runs with fewer k-points, on the structure to which parallel spins first relaxed. The differences below zero are too small for those runs to tell, and the lowest had no final run. Some spins of a parallel start turned over by themselves, so there is no relaxed parallel state to compare with. The list leaves out further states, from +0.1 up.", "The state that parallel spins led to gains 73 meV per Ce or Cu atom by a distortion that changes the crystal's symmetry, to which an opposed order led. Much of that gain may come from another filling of the f orbitals, and not from the atoms' moves.", "The ground state's Fermi level lies less than 0.1 eV above a gap of about 0.7 eV, with 2 electrons between them for every 18 atoms, and less than 0.1 eV below a gap of about 0.8 eV, with 2 holes between them for every 18 atoms. It is a half-metal, with its gap in the spin of the negative moments."]}}